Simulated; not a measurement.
{"formula": "As2Se2S", "space_group": "C2/m", "property": "point defect", "of": {"defect": "S on As's site", "site": ["As", "4i", 0.1076, 0, 0.4223]}, "method": {"name": "r²SCAN+rVV10 supercell at one k-point, searched from several starting structures in PBEsol, corrected for its size, and set against HSE06's band edges", "program": "VASP 6.6.1, with our DFT code for the band edges and the permittivity, and pydefect 0.10.1 for the correction", "known_error": "This sort of defect wasn't checked systematically, but donors' levels deeper than 0.1 eV were 0.4 eV from measured ones on average, and anion vacancies' 0.6 eV; formation energies were 0.5 eV off for Schottky and Frenkel pairs, nearly all in halides, and a like calculation of neutral oxygen vacancies was 0.8 eV off."}, "notes": ["Charges from +1 to −3 were calculated, in a supercell of 50 atoms whose images lie 9.5 Å apart. There, at one mean-value k-point, away from Γ, VASP relaxed 21 defect structures with PBEsol, and then, with r²SCAN+rVV10, the best at each charge that the defect held. A relaxation stops, often at its first step in the second functional, once it is predicted to gain under 4 meV more in the first or 8 meV in the second, and that gain is counted. One that runs out of steps may have up to 50 meV left. The size correction (after Kumagai and Oba) uses a static permittivity of 11 to 180 by axis. Of two sites it is on the one that is lowest at a charge of +1, by 0.29 eV in PBEsol. Its other charges were started only there, and on another site its levels may differ.", "Only the nearest neighbours are listed, so longer bonds may be left out."], "caution": "Some of these results are doubtful; see the notes after them.", "values": {"host_band_gap_eV": 1.11, "stable_charges": [1, -1, -3], "further_charges_may_be_stable": true, "transition_levels": [{"charges": "+1/-1", "above_valence_band_eV": 0.23, "below_conduction_band_eV": 0.88}, {"charges": "-1/-3", "above_valence_band_eV": 0.73, "below_conduction_band_eV": 0.38}], "formation_energy_with_fermi_level_at_valence_band_top_eV": {"+1": 0.72, "0": 1.04, "-1": 1.17, "-2": 2.19, "-3": 2.62}, "formation_energy_with_fermi_level_in_mid_gap_eV": 0.62, "growth_for_these_energies": {"favours_the_defect": "most", "chemical_potentials_from_elements_at_0_K_eV": {"S": -0.08, "As": -0.34}, "in_equilibrium_with": ["the phases into which the crystal would decompose, in its place", "elemental Se", "solid As₂Se₃ from the Materials Project", "solid As₂SeS₂ from our own calculations"]}, "opposite_growth": {"chemical_potentials_from_elements_at_0_K_eV": {"S": -0.28, "As": -0.04}, "in_equilibrium_with": ["the phases into which the crystal would decompose, in its place", "solid As₂Se₃ from the Materials Project", "solid As₂SeS₂ from our own calculations", "solid As₄S₄ from the Materials Project"], "adds_to_formation_energy_eV": 0.5}, "capture_of_a_carrier": {"charge_before": -2, "captures": "electron", "zero_phonon_line_eV": 0.67, "relaxation_energy_eV": 0.35, "mean_phonon_energy_meV": 20, "huang_rhys_factor": 17.3, "classical_barrier_to_nonradiative_capture_eV": 0.07, "emission_peak_if_radiative_eV": null, "emission_width_at_300_K_eV": null}}, "structure": {"cell": {"a": 13.73, "b": 3.672, "c": 9.455, "beta": 95.85}, "sites": [["As", "4i", 0.1076, 0, 0.4223], ["As", "4i", 0.2938, 0, 0.8689], ["Se", "4i", 0.2672, 0, 0.3302], ["Se", "4i", 0.4758, 0, 0.7204], ["S", "4i", 0.1431, 0, 0.9568]], "relaxed_in": "r²SCAN+rVV10", "starting_structure": "a calculated one, made by putting other elements into a structure from the Materials Project or the Crystallography Open Database and relaxing it with the learned potential PET-OMat"}, "ground_state": {"method": "r²SCAN+rVV10", "program": "our DFT code", "energy_above_hull_meV_per_atom": 36, "magnetic_order": "none"}, "notes_on_the_results": {"notes": ["Aligned by the mean electrostatic potential, HSE06's valence-band top lies 0.15 eV below r²SCAN+rVV10's, and its conduction-band bottom 0.18 eV above r²SCAN+rVV10's, whose gap is 0.77 eV with the supercell's settings. Unless it is said below, a deep level stays put while those edges move, so its depth changes by that edge's shift.", "The level (+1/−1) takes more than one electron at once, but there the charge 0 lies 0.09 eV higher, so near that a negative U isn't shown. The level (−1/−3) takes more than one electron at once (negative U), and there the charge −2 lies 0.29 eV higher.", "At a charge of +1, it has 3 Se at 2.27 to 2.31 Å, where As had 3 Se at 2.44 to 2.49 Å, and lies 0.3 Å off the site. At a charge of −1, it has 2 Se at 2.22 Å, where As had 3 Se at 2.44 to 2.49 Å (of which 1 Se is now 3.25 Å away), and lies 0.7 Å off the site. At a charge of −3, it has 1 Se at 2.21 Å and 1 As at 2.37 Å, where As had 3 Se at 2.44 to 2.49 Å (of which 2 Se are now 2.80 to 3.47 Å away), and lies 1.3 Å off the site.", "These energies put the crystal 36 meV per atom above its competing phases of other formulas, so it is taken as level with them, which narrows the chemical potentials' range or fixes them.", "At a charge of −2 the defect can capture an electron from the conduction-band bottom, which frees 0.67 eV. The atoms then move, by 5.4 amu^½ Å in mass-weighted distance, and give 0.35 eV to phonons, so the emission peaks at 0.32 eV. Of that relaxation, 0.07 eV is the correction for the cell's size, mostly for the ions' polarisation beyond it. The motion and its forces are only those within the cell. By the forces that set off that motion, the phonons' mean energy is 20 meV, and so the Huang–Rhys factor is 17. That makes the band 0.20 eV wide at half its height in the cold, and 0.33 eV at 300 K. The two states' parabolas cross 0.07 eV up, which is the classical barrier to capture without light. Any error in HSE06's gap passes into these energies. This capture is at the level (−2/−3), 0.44 eV above the valence-band top and 0.67 eV below the conduction-band bottom. That isn't among the levels above, since the state at a charge of −2 misses being stable by 0.29 eV where it comes nearest. In that state, with one unpaired electron and 59% of the atoms' spin on one Se and one S, it has 1 Se at 2.20 Å and 1 As at 2.48 Å, where As had 3 Se at 2.44 to 2.49 Å (of which 2 Se are now 2.75 to 3.42 Å away), and lies 1.0 Å off the site. Stiff modes rule the phonons' mean energy, so the Huang–Rhys factor is a lower bound. By these energies so much of what the capture frees goes to phonons that it would hardly give light, so its peak and width are only for information. In our tests in GaN, this method's emission peaks were 0.15 to 0.9 eV too low.", "With the Fermi level less than 0.23 eV below the conduction-band bottom its energy is below zero, so it would form until it had pushed the Fermi level back.", "The remaining notes are on the crystal's structure and ground state.", "Another structure of this formula, one from our own calculations in space group P1, whose strongest bonds, judged by their lengths, form layers, lies 34 meV per atom below the crystal.", "At its size, the gap in r²SCAN+rVV10 is typically 20 to 40% too narrow, by our tests, and can be under half the real one."]}, "run_times": {"this_property": ["Our DFT code, r²SCAN single point, 2 runs (10 atoms): 9 s (40 k-points) and 16 s (160 k-points) on 4 vCPUs (AMD EPYC).", "Our DFT code, r²SCAN single point with band energies (10 atoms, 108 k-points, bands at 159 k-points): 14 s on 16 vCPUs (AMD EPYC).", "Our DFT code, r²SCAN single point with band energies, 4 runs (10 atoms): from 14 s (108 k-points, bands at 20 k-points) to 19 s (96 k-points, bands at 4 k-points) on 4 vCPUs (AMD EPYC), summing to 66 s.", "Our DFT code, HSE06 single point with band energies (10 atoms, 81 k-points, bands at 10 k-points): 3.9 min on 16 vCPUs (AMD EPYC).", "Our DFT code, r²SCAN DFPT Γ-point phonons, permittivity and Born charges with their ground state (10 atoms, 108 k-points, 525-point k-mesh for the density and further k-points of its own for the field's response): 4.3 min on 16 vCPUs (AMD EPYC).", "Our DFT code, r²SCAN DFPT Γ-point phonons with their ground state (10 atoms, 432 k-points): 2.0 min on 16 vCPUs (AMD EPYC).", "pydefect, finite-size charge corrections, 24 runs: 3 to 4 s each on 4 vCPUs (AMD EPYC), summing to 86 s.", "Its runs, timed or not, include those on the perfect crystal, and any on an element, but not those behind its hull of competing phases."]}}